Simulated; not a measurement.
{"formula": "Cs4La3YO8", "space_group": "R-3m", "property": "refractive index and optical absorption", "method": {"name": "r²SCAN by independent particles, moved to HSE06's gap, without excitons, local fields, phonons or spin–orbit coupling", "program": "dft", "known_error": "In our tests on 54 crystals with direct gaps over 1.2 eV, it missed the refractive index measured below the gap by 3% on average, while Abbe numbers were about a quarter too high, and absorption near the edge was often only half the measured."}, "notes": ["r²SCAN misplaces the f levels of La, so the transitions from or to them are unreliable.", "The onsets share the error of HSE06's gap. In our tests on 150 semiconductors to which it gave 1 to 4 eV, HSE06 missed the measured gap by 0.3 eV on average, and was up to about 1 eV too narrow in ionic ones.", "The remaining notes are on the crystal's structure and ground state.", "The gap in r²SCAN is typically 20 to 30% too narrow, by our tests."], "caution": "Some of these results are doubtful; see the notes after them.", "values": {"refractive_index_at_long_wavelengths": 1.91, "electronic_permittivity": 3.65, "refractive_index_at_589_nm": 1.95, "refractive_index_at_589_nm_by_polarisation": {"across c": 1.97, "along c": 1.91}, "birefringence_at_long_wavelengths": 0.059, "birefringence_at_589_nm": 0.062, "abbe_number": 35, "onset_of_direct_absorption_at_1_per_μm_eV": 4.1, "onset_above_band_gap_eV": 0.27, "onset_of_direct_absorption_at_10_per_μm_eV": 5.79, "direct_absorption_at_589_nm_per_μm": 0, "efficiency_of_an_ideal_solar_cell_0.5_μm_thick_by_direct_absorption_percent": 0.0}, "structure": {"cell": {"a": 7.419, "c": 20.657}, "sites": [["Cs", "3a", 0, 0, 0], ["Cs", "9e", 0.5, 0, 0], ["La", "9d", 0.5, 0, 0.5], ["Y", "3b", 0, 0, 0.5], ["O", "6c", 0, 0, 0.2235], ["O", "18h", 0.16, 0.84, 0.5562]], "relaxed_in": "r²SCAN", "starting_structure": "a calculated one from the Alexandria database"}, "ground_state": {"method": "r²SCAN", "program": "dft", "energy_above_hull_meV_per_atom": 14, "magnetic_order": "none"}, "notes_on_the_results": {"notes": ["Every transition is moved up by 0.94 eV, which makes the least direct gap 3.83 eV, as in HSE06. That is also its band gap. The calculated cell is nearly 4 copies of a smaller one, whose bands it folds together, so the least direct gap here may be an indirect gap of that smaller cell.", "The transition across r²SCAN's least direct gap, at Γ in this cell's folded zone, is weak: its Kane energy 2|p|²/m is 0.09 eV, as a mean over polarisations (0.13 across c and 0.02 along c). Several states lie at each end, and the Kane energy is summed over those at one end. The first transition at that point whose mean Kane energy is 1 eV or more lies 2.29 eV higher.", "The polarisations' onsets lie close together: their spread, from where one reaches 1 per μm to where all do, is 0.06 eV.", "Up to 11 eV, the mean ε₂, smoothed by 0.1 eV, has a peak of 4.5 at 8.9 eV.", "Spin–orbit coupling, which is left out, narrows the band gap by 0.10 eV, and may move the onsets by as much."]}, "run_times": {"this_property": ["HSE06 single point with band energies (16 atoms, 3×3×3 k-mesh, bands at 4 k-points): 41 s on 16 vCPUs (Intel Xeon).", "r²SCAN single point with independent-particle optics (16 atoms, 4×4×4 k-mesh, 168 bands, k·p interpolation between the k-points): 62 s on 4 vCPUs (Intel Xeon).", "r²SCAN single point with independent-particle optics (16 atoms, 4×4×4 k-mesh, 1 k-point for the optics, 71 empty bands): 20 s on 4 vCPUs (Intel Xeon).", "Together these used 16 vCPU-minutes."]}}